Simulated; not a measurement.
{"material": "amorphous SiO₂/largely crystalline HfO₂ with an oxide layer of 75% Nb and 25% Li", "family": "dipole layers between amorphous silica and largely crystalline hafnia", "design": {"dopant": "Li", "codopant": "Nb", "share": 75}, "added_cations_1e14_per_cm2": {"Li": 1.81, "Nb": 5.44}, "method": "Learned potentials made this structure. NEP89 quenched the two films, and PET-MAD relaxed them, and then, with every mass set to 25 u, melted the middle of the stack at 5000 K, held it at 3200 K for 4.5 ps, cooled it to 1400 K in 9 ps and then to 100 K, and relaxed it. r²SCAN at 500 eV (PAW, Γ point, dipole correction) then relaxed it for up to 12 steps, towards 0.12 eV/Å. Atoms tagged 0 stayed where the potentials put them, and those tagged 2 moved as one body. The undoped stacks' and crystalline oxides' values were calculated beforehand in the DFT code, with the same PAW files. A threshold shift is the vacuum step of a blank, which is the same stack with a layer of HfO₂, less this stack's.", "check_against_measurements": "This method missed its check: for six elements, differences between mean shifts were 0.32 V off, where 0.25 was allowed and predicting no change gives 0.44. That supports a large change's direction, and not its size. The other quantities are unchecked. No measured shift was compared for Li. No measured shift was compared for Nb.", "limits": "There is no silicon channel, gate metal or fixed charge, and the layer was put at the interface by hand. The potentials have no explicit long-range electrostatics. PET-MAD's energies favour large dipoles more than r²SCAN's do, so it probably exaggerates differences between layers. The slab's free faces can set its gap. The melt's height is fixed by an assumed volume for each oxide, which the added thickness mostly repeats.", "note": "This is one small glass. Its step scatters from glass to glass by 0.6 to 1.2 V, depending on the layer, so only the mean of many is a prediction. A state's shares are as the DFT code divides it among the atoms, and another division would give other shares.", "zero_of_the_shifts": "The blank only adds HfO₂ to HfO₂, which should shift nothing, yet its vacuum step lies 0.26 ± 0.05 V from that of the stack with no layer, for an unknown cause. So the zero of these shifts is unsure by about that much, and those from the blank were mostly more negative than the measured ones.", "threshold_shift_of_all_cells_V": {"mean": -0.38, "standard_error": 0.066, "cells": 128, "mean_from_the_stack_with_no_layer": -0.116}, "r2SCAN": {"vacuum_step_hafnia_less_silica_eV": -1.891, "slab_gap_eV": 3.117, "highest_filled_state_shares": {"O": 0.95, "Si": 0.03, "Hf": 0.0, "Nb": 0.02, "Li": 0.0}, "lowest_empty_state_shares": {"O": 0.34, "Si": 0.0, "Hf": 0.05, "Nb": 0.61, "Li": 0.0}, "threshold_shift_V": 1.095, "largest_force_left_eV_per_angstrom": 0.112, "dopants": {"Li": {"effective_coordination_number": 2.94, "oxygen_bond_angstrom": 1.985, "share_of_its_oxygens_on_Si": 0.57, "share_of_its_oxygens_on_Hf": 0.43}, "Nb": {"effective_coordination_number": 4.64, "oxygen_bond_angstrom": 1.919, "share_of_its_oxygens_on_Si": 0.22, "share_of_its_oxygens_on_Hf": 0.67}}, "Si_O_Si_bridges": 44, "oxygens_on_one_Si": 8, "O_O_bonds": 0}, "structure_from_the_learned_potentials": {"cell_angstrom": [10.5, 10.5, 29.0], "elements": "O Si O O Si O O O Si O O O Si Si O O Si O O Si Si Si O O O O O O O Si Si O O Si O Si Si O Si O O O O O O O Si O O Si O Si O Si O Si O O O Si O O O Si O O Si Si O O O O O O Hf O O Hf O Hf O Hf O O Hf O O O O O O Hf O O Hf Hf O O Hf O Hf O O O O O O Hf Hf Hf O Hf O Hf Hf O Hf O O O O Hf O O O Hf Hf O O Hf O O O Hf O O Hf O O O Hf O O O O O Nb Li O O O O O Nb O Li O Nb O Nb Nb O O O O O O Nb", "tags": "111010011110011110000000011011011100110100001000111110100110100100001011222122221211212122112121111122112111112221121122112212211222121112221221111111111111111111111111", "positions_angstrom": [[1.03, 9.361, 11.648], [0.018, 10.475, 11.082], [5.991, 6.187, 9.007], [5.727, 4.44, 7.206], [6.912, 8.668, 11.609], [9.86, 3.636, 5.806], [4.069, 10.345, 7.544], [7.716, 7.88, 10.445], [0.959, 1.867, 12.891], [6.821, 3.818, 9.532], [7.682, 8.972, 13.018], [3.89, 1.062, 5.202], [5.192, 7.603, 5.99], [6.16, 1.121, 10.691], [0.324, 6.825, 12.149], [3.23, 5.767, 9.041], [1.614, 6.102, 9.173], [2.062, 2.992, 5.555], [9.553, 6.292, 5.964], [6.739, 4.906, 8.363], [4.602, 10.347, 5.999], [10.162, 10.208, 6.432], [0.714, 2.523, 7.742], [4.682, 3.587, 5.118], [3.867, 2.398, 7.461], [10.027, 1.652, 16.706], [0.625, 1.102, 10.069], [0.279, 1.008, 5.634], [8.991, 2.368, 9.157], [8.543, 8.696, 9.28], [3.622, 2.554, 5.841], [1.463, 7.594, 9.846], [6.467, 6.039, 16.352], [7.098, 9.705, 14.326], [6.201, 0.14, 6.167], [4.479, 6.776, 8.834], [4.137, 8.27, 11.426], [0.856, 5.067, 10.105], [4.22, 1.172, 8.486], [3.236, 1.105, 9.772], [7.399, 4.626, 5.23], [4.439, 8.884, 5.292], [8.222, 4.952, 7.677], [5.248, 6.187, 5.195], [5.718, 1.289, 9.139], [1.017, 6.368, 7.671], [5.783, 4.693, 5.613], [9.318, 7.638, 8.3], [7.17, 3.537, 14.567], [1.382, 7.794, 11.448], [3.836, 9.824, 11.642], [3.516, 0.862, 11.364], [10.205, 0.925, 12.366], [8.778, 4.847, 6.13], [6.529, 10.097, 10.971], [7.301, 9.563, 6.67], [8.658, 9.953, 5.891], [2.169, 8.136, 18.46], [2.875, 7.489, 12.051], [10.303, 7.266, 7.055], [7.41, 2.02, 11.22], [10.142, 0.188, 7.986], [4.367, 7.405, 7.36], [8.093, 3.152, 10.248], [7.586, 9.566, 8.272], [0.325, 8.695, 6.402], [10.347, 1.604, 8.753], [0.586, 2.57, 6.127], [8.821, 4.27, 11.103], [6.732, 8.081, 6.267], [9.34, 9.719, 10.279], [4.34, 8.012, 9.852], [8.751, 9.461, 21.868], [5.252, 6.739, 22.067], [1.752, 8.213, 23.453], [6.884, 0.116, 20.209], [3.494, 1.817, 23.876], [10.498, 0.376, 22.346], [5.245, 4.209, 21.87], [10.498, 5.625, 22.354], [7.207, 2.84, 20.144], [5.254, 8.212, 23.457], [1.452, 3.847, 15.82], [8.368, 10.207, 15.208], [7.0, 0.375, 22.354], [4.569, 3.952, 15.852], [6.997, 1.814, 23.882], [7.24, 8.175, 19.454], [0.002, 9.508, 23.82], [1.75, 6.738, 22.065], [10.497, 5.432, 20.182], [8.719, 4.15, 19.631], [1.748, 1.489, 22.061], [1.804, 5.568, 18.392], [8.746, 2.961, 23.458], [1.648, 9.695, 19.754], [4.902, 2.379, 18.997], [5.445, 10.401, 17.968], [6.681, 1.567, 18.566], [3.86, 7.784, 20.276], [1.746, 2.96, 23.454], [7.005, 9.508, 23.83], [0.852, 1.873, 14.47], [0.923, 3.359, 12.272], [3.501, 7.068, 23.876], [3.472, 5.094, 20.229], [2.328, 3.025, 18.104], [5.419, 3.971, 19.879], [1.536, 1.816, 16.372], [5.009, 0.261, 15.991], [10.498, 1.814, 23.878], [3.499, 5.625, 22.352], [8.75, 6.739, 22.066], [2.91, 4.502, 16.796], [1.468, 3.996, 19.726], [8.748, 1.492, 22.064], [0.092, 6.926, 18.436], [0.852, 7.292, 16.481], [3.504, 9.511, 23.828], [0.003, 7.066, 23.881], [7.4, 3.736, 17.869], [8.82, 9.499, 19.681], [5.257, 9.459, 21.872], [5.25, 1.488, 22.068], [4.616, 6.523, 14.216], [8.752, 8.212, 23.454], [6.999, 5.624, 22.355], [0.031, 8.201, 19.959], [8.377, 0.369, 18.178], [3.499, 0.375, 22.351], [6.989, 4.257, 23.831], [1.756, 9.46, 21.867], [6.985, 5.454, 20.166], [5.246, 2.963, 23.456], [8.842, 5.934, 18.267], [10.482, 0.227, 20.226], [5.273, 9.312, 19.687], [8.74, 4.211, 21.873], [7.003, 7.065, 23.882], [1.746, 4.21, 21.871], [6.862, 6.497, 18.386], [10.491, 4.257, 23.827], [3.494, 4.26, 23.828], [2.394, 1.314, 12.382], [5.571, 7.9, 12.085], [3.651, 8.952, 15.842], [10.381, 4.924, 11.992], [10.352, 3.685, 14.836], [0.646, 9.862, 15.572], [6.23, 1.862, 16.531], [10.304, 3.016, 19.4], [6.08, 0.456, 14.17], [3.35, 1.205, 15.863], [6.413, 3.828, 16.113], [1.537, 10.459, 17.788], [6.588, 2.176, 13.291], [9.566, 8.746, 17.754], [3.596, 6.658, 18.884], [4.941, 1.633, 11.655], [4.994, 7.234, 15.703], [9.525, 10.394, 16.628], [6.206, 8.821, 15.396], [5.056, 5.304, 18.4], [3.462, 6.494, 16.741], [9.745, 4.899, 13.646], [5.137, 7.781, 18.157], [3.509, 10.425, 20.175], [1.866, 8.821, 16.546]]}, "structure_after_r2SCAN": {"cell_angstrom": [10.5, 10.5, 29.0], "elements": "O Si O O Si O O O Si O O O Si Si O O Si O O Si Si Si O O O O O O O Si Si O O Si O Si Si O Si O O O O O O O Si O O Si O Si O Si O Si O O O Si O O O Si O O Si Si O O O O O O Hf O O Hf O Hf O Hf O O Hf O O O O O O Hf O O Hf Hf O O Hf O Hf O O O O O O Hf Hf Hf O Hf O Hf Hf O Hf O O O O Hf O O O Hf Hf O O Hf O O O Hf O O Hf O O O Hf O O O O O Nb Li O O O O O Nb O Li O Nb O Nb Nb O O O O O O Nb", "tags": "111010011110011110000000011011011100110100001000111110100110100100001011222122221211212122112121111122112111112221121122112212211222121112221221111111111111111111111111", "positions_angstrom": [[1.071, 9.376, 11.624], [0.033, 10.469, 11.072], [5.992, 6.186, 9.004], [5.727, 4.44, 7.206], [6.948, 8.667, 11.638], [9.86, 3.636, 5.806], [4.069, 10.345, 7.544], [7.72, 7.881, 10.449], [0.97, 1.82, 12.915], [6.832, 3.824, 9.537], [7.786, 8.918, 13.024], [3.89, 1.062, 5.202], [5.192, 7.603, 5.99], [6.168, 1.118, 10.706], [0.322, 6.863, 12.116], [3.238, 5.758, 9.039], [1.628, 6.101, 9.168], [2.062, 2.992, 5.555], [9.553, 6.292, 5.964], [6.739, 4.906, 8.363], [4.602, 10.347, 5.999], [10.162, 10.208, 6.432], [0.714, 2.523, 7.742], [4.682, 3.587, 5.118], [3.867, 2.398, 7.461], [10.382, 1.487, 16.948], [0.623, 1.116, 10.076], [0.279, 1.008, 5.634], [8.996, 2.375, 9.166], [8.542, 8.695, 9.277], [3.622, 2.554, 5.841], [1.5, 7.595, 9.836], [6.841, 5.947, 16.519], [7.371, 9.645, 14.398], [6.201, 0.14, 6.167], [4.479, 6.776, 8.834], [4.166, 8.268, 11.44], [0.891, 5.067, 10.133], [4.22, 1.172, 8.486], [3.236, 1.094, 9.769], [7.399, 4.626, 5.23], [4.439, 8.884, 5.292], [8.222, 4.952, 7.677], [5.248, 6.187, 5.195], [5.718, 1.277, 9.154], [1.017, 6.368, 7.671], [5.783, 4.693, 5.613], [9.318, 7.638, 8.3], [7.428, 3.456, 14.711], [1.412, 7.805, 11.433], [3.848, 9.82, 11.657], [3.529, 0.854, 11.352], [10.213, 0.899, 12.376], [8.778, 4.847, 6.13], [6.573, 10.108, 11.021], [7.301, 9.563, 6.67], [8.658, 9.953, 5.891], [2.536, 8.003, 18.639], [2.896, 7.485, 12.062], [10.303, 7.266, 7.055], [7.42, 2.025, 11.228], [10.142, 0.188, 7.986], [4.367, 7.405, 7.36], [8.099, 3.158, 10.256], [7.586, 9.566, 8.272], [0.325, 8.695, 6.402], [10.347, 1.604, 8.753], [0.586, 2.57, 6.127], [8.831, 4.264, 11.132], [6.732, 8.081, 6.267], [9.356, 9.709, 10.278], [4.363, 8.002, 9.869], [9.139, 9.34, 22.025], [5.64, 6.617, 22.224], [2.141, 8.092, 23.61], [7.263, 0.012, 20.36], [3.882, 1.696, 24.034], [10.886, 0.255, 22.504], [5.633, 4.088, 22.028], [10.887, 5.504, 22.511], [7.588, 2.725, 20.289], [5.642, 8.091, 23.614], [1.812, 3.73, 15.752], [8.711, 10.111, 15.204], [7.388, 0.253, 22.511], [4.883, 3.86, 16.069], [7.386, 1.693, 24.039], [7.637, 8.078, 19.61], [0.39, 9.387, 23.977], [2.138, 6.617, 22.222], [10.901, 5.325, 20.332], [9.101, 4.04, 19.791], [2.136, 1.368, 22.218], [2.169, 5.463, 18.514], [9.134, 2.84, 23.615], [2.047, 9.583, 19.907], [5.243, 2.286, 19.175], [5.765, 10.305, 18.122], [7.011, 1.462, 18.714], [4.242, 7.662, 20.431], [2.134, 2.839, 23.611], [7.393, 9.387, 23.987], [0.954, 1.756, 14.507], [0.87, 3.365, 12.439], [3.889, 6.947, 24.034], [3.836, 4.973, 20.364], [2.594, 2.955, 18.132], [5.814, 3.869, 20.037], [1.803, 1.712, 16.345], [5.314, 0.196, 16.135], [10.886, 1.692, 24.035], [3.888, 5.504, 22.509], [9.139, 6.618, 22.223], [3.16, 4.428, 16.861], [1.845, 3.886, 19.853], [9.137, 1.37, 22.222], [0.473, 6.832, 18.567], [1.25, 7.241, 16.632], [3.892, 9.389, 23.985], [0.391, 6.945, 24.038], [7.741, 3.637, 18.037], [9.194, 9.423, 19.82], [5.645, 9.338, 22.029], [5.638, 1.366, 22.225], [5.008, 6.445, 14.363], [9.141, 8.091, 23.612], [7.387, 5.503, 22.512], [0.378, 8.099, 20.08], [8.656, 0.223, 18.268], [3.887, 0.254, 22.508], [7.377, 4.135, 23.988], [2.144, 9.338, 22.024], [7.392, 5.351, 20.334], [5.634, 2.841, 23.613], [9.233, 5.817, 18.413], [10.866, 0.111, 20.374], [5.653, 9.209, 19.832], [9.128, 4.09, 22.03], [7.391, 6.943, 24.039], [2.134, 4.088, 22.028], [7.263, 6.402, 18.552], [10.879, 4.135, 23.985], [3.883, 4.138, 23.986], [2.395, 1.327, 12.347], [5.595, 7.923, 12.122], [4.033, 8.865, 16.025], [10.381, 4.96, 12.001], [10.836, 3.789, 14.601], [1.021, 9.876, 15.792], [6.548, 1.771, 16.69], [10.677, 2.9, 19.594], [6.357, 0.407, 14.297], [3.64, 1.098, 15.912], [6.73, 3.747, 16.281], [2.058, 10.34, 17.982], [6.817, 2.138, 13.378], [9.945, 8.678, 17.866], [3.984, 6.538, 19.029], [4.948, 1.618, 11.668], [5.378, 7.143, 15.859], [9.793, 10.272, 16.713], [6.549, 8.759, 15.521], [5.481, 5.233, 18.592], [3.864, 6.391, 16.904], [9.814, 5.029, 13.674], [5.524, 7.68, 18.32], [3.902, 10.319, 20.355], [2.261, 8.779, 16.744]]}, "run_times": ["melt and quench of 2 cells with the learned potential PET-MAD, 64 runs (168 atoms): 2,368 to 6,025 s each on 4 vCPUs (AMD EPYC, Intel Xeon).", "r²SCAN relaxation, 128 runs (168 atoms): 86 to 1,017 s each on 16 vCPUs (AMD EPYC, Intel Xeon).", "HSE06 single point, 4 runs (168 atoms): 381 to 480 s each on 16 vCPUs (AMD EPYC)."]}